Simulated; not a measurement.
{"formula": "Zn2WMoN4", "space_group": "P-6m2", "property": "elastic stiffness", "method": {"name": "r²SCAN, from the stresses under strains of about 1% with the atoms relaxed, at 0 K", "program": "dft", "known_error": "In our tests of r²SCAN on semiconductors and insulators without moments, the bulk modulus was typically 6% from the measured one (167 crystals), and the shear modulus 4%, mostly too high (57). The strained cells have tetrahedra with Blöchl's correction."}, "notes": ["The constants are the independent ones, in Voigt's notation, with x along a and y in the plane of a and b.", "The first three moduli are a polycrystal's, as Hill's means of Reuss's and Voigt's bounds, and they give the sound speeds and the Debye temperature. The hydrostatic bulk modulus is a single crystal's, in the limit of zero pressure. The minimum conductivity is Cahill's estimate of what vibrations alone would carry in the same solid fully disordered, at high temperature, and isn't the crystal's.", "An elastically stable crystal can still have unstable vibrations.", "The values leave out spin–orbit coupling."], "caution": "The crystal's structure or ground state is in some doubt; see the notes after the results.", "values": {"bulk_modulus_GPa": 283, "shear_modulus_GPa": 123, "young_modulus_GPa": 323, "poisson_ratio": 0.31, "elastically_stable": true, "elastic_constants_GPa": {"C11": 558, "C12": 206, "C13": 130, "C33": 508, "C44": 66.0}, "density_g_per_cm3": 9.88, "hydrostatic_bulk_modulus_GPa": 281, "bulk_modulus_bounds_GPa": [281, 284], "shear_modulus_bounds_GPa": [108, 139], "universal_anisotropy_index": 1.5, "bulk_over_shear_modulus": 2.29, "young_moduli_along_x_y_z_GPa": [468, 468, 464], "linear_compressibilities_along_x_y_z_per_TPa": [1.07, 1.07, 1.42], "longitudinal_sound_speed_km_per_s": 6.72, "transverse_sound_speed_km_per_s": 3.53, "mean_sound_speed_km_per_s": 3.95, "debye_temperature_K": 549, "minimum_lattice_thermal_conductivity_W_per_m_K": 1.7}, "structure": {"cell": {"a": 2.904, "c": 10.731}, "sites": [["Zn", "2g", 0, 0, 0.2511], ["W", "1c", "1/3", "2/3", 0], ["Mo", "1f", "2/3", "1/3", 0.5], ["N", "2h", "1/3", "2/3", 0.3797], ["N", "2i", "2/3", "1/3", 0.1209]], "relaxed_in": "r²SCAN", "starting_structure": "a calculated one from the Open Quantum Materials Database"}, "ground_state": {"method": "r²SCAN", "program": "dft", "energy_above_hull_meV_per_atom": 51, "magnetic_order": "none"}, "notes_on_the_results": {"notes": ["The remaining notes are on the crystal's structure and ground state.", "In r²SCAN, a gap as narrow as this crystal's is often half the real one, or less."]}, "run_times": {"this_property": ["r²SCAN relaxation in a fixed cell for the elastic constants, 4 runs (8 atoms, 3,703 k-points): from 11 s (4 steps) to 44 s (5 steps) on 16 vCPUs (AMD EPYC), summing to 1.8 min."]}}